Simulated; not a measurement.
{"film": "amorphous In–Zn oxide (In:Zn = 1:2)", "defect": "one N in place of an O", "series": "N atoms in place of O in amorphous In–Zn oxide (In:Zn = 1:2), from site to site", "method": "Plane-wave PAW DFT in our DFT code, at the one k-point (¼, ¼, ¼) and at the film's own fixed lattice. r²SCAN found the structures, with the middle of a smooth cutoff at 330 eV in the searches and then at 540 eV. HSE06, DD-PBE0 and HISS are single points at those structures, at 510 eV. DD-PBE0 has 1/ε∞ = 0.249 of exact exchange, by the film's calculated ε∞, and HISS is a double range-separated hybrid. An even number of electrons was relaxed without spin, and then tested for a lower magnetic state in r²SCAN, but not in the hybrids. \"HSE06, relaxed\" is no single point, but has each structure converged again in HSE06. At each charge DFT relaxed starting structures about the site. Where a first round of those gave a form of the wanted sort, with an even number of electrons, a learned potential proposed more. The lowest form of that sort was taken, which needn't be the lowest in the cell. Where hops were searched, it then settled, step by step, into any lower minimum that it reaches with its charge kept, either over less than 0.2 eV or, if that minimum is no hop away, by a way no higher than its lowest hop. The film wasn't annealed about it. At −1 it's the ion N³⁻ at the chosen O's site, or within 2.5 Å of it. At 0 that N has one hole, and at +1 it's bonded to a neighbouring O, wherever the two then lie. A lone N with two holes, or one that is bonded to several O, wasn't searched. A single hole counts as trapped if two atoms have at least 0.45 of its spin in r²SCAN, by Hirshfeld's moments. r²SCAN tends to spread a hole, and to distort the film too little about it. It may find none where a hybrid would, and the hybrids' single points may bind one too weakly. That, or a missed form, would make the correlation energy U too low. A formation energy has the Fermi level at the same method's conduction edge, counts N from ½N₂ and O from ½O₂ at rest, and has Kumagai and Oba's correction for a charge's images. A level (q/q′) is the Fermi level at which those charges' lowest forms tie. Unless they say otherwise, levels are counted from the same method's conduction edge in the perfect cell, with its atoms at rest, so a positive one is in the band. The valence edge is that cell's highest filled level, and a level under it means that the holes would rather be in the band. Two charges' forms may lie at different places, and what is calculated from both then includes the energy of that move. The edges are from a 2×2×2 mesh through Γ. Electrons that spread over more than a quarter of the atoms are the band's, and give no value. Atoms' charges and spins, lengths and harmonic wavenumbers are r²SCAN's, the last with all but the defect's own atoms held. A free energy adds the ideal gases, those atoms' modes and an O₂'s spin states, less the chosen O's three modes for each O of the film that those atoms include or replace, and no other change in the film's vibrations or edges. To see whether the glass itself had relaxed, each of r²SCAN's forms was undone and relaxed, which can miss a gain. A form one hop away wasn't, and may include one. It's the end of a hop that was recorded, and others may end lower. In, Ga and Zn count as bonded to O, F or N within 2.65, 2.35 and 2.5 Å, and to Cl within 0.35 more. Two anions are bonded within 2.1 Å, or 2.3 with Cl. A metal's count of O leaves out an added O₂. Its bond to O is broken or made if it passes that length by 0.15 Å on both sides. Coordinates are in Å from the middle of the defect's anions, or from the O that has most of a lone hole, as are a form's distances to the chosen site and to other forms. The film's change leaves out any atom that is added or taken out, with its bonds.", "film's_making": "The film is modelled by 7 cubic, periodic and stoichiometric cells of 156 atoms, with no surface and no hydrogen of their own. A learned potential cooled each from a melt, at 10 K/ps from 1,900 to 700 K, at no pressure. 1 more of this film's cells was dropped for beginning to crystallise. r²SCAN relaxed the cells to zero pressure, though a cube keeps a shear stress of about 1 GPa, and aged them: it put a vacancy (neutral, and +2) or a proton at each O, or a hydride beside each metal atom, relaxed, undid that and relaxed again, and kept any form that was over 0.04 eV lower with no O–O or metal–metal bond. A wider search can still find lower ones. A sputtered or ALD film isn't made so, and its structure may differ.", "known_errors": "At 30 sites of ten such defects in three compositions, r²SCAN's search was repeated with up to twice the starts and other random shakes. Of their 55 forms, 51 kept their energy within 0.05 eV. The other four differed by 0.3 to 0.5 eV (20 to 35% of r²SCAN's mean gap), two each way, so a search can miss a lower form. In cells four times as large, relaxed again in r²SCAN at the lower cutoff and with no new search, 55 formation energies moved by 0.13 eV, and 39 levels by 0.12 (root mean squares; both about 9% of that gap). Those of charged added O, of two holes and of two trapped electrons moved by up to 0.5. At the same structures, 16 r²SCAN levels differed in VASP by 0.04 eV, and 47 formation energies by 0.08 (root mean squares; 3 and 6% of that gap). From each method's conduction edge, 27 two-electron levels of added O, and of N, F or Cl in an O's place, lay on average 0.60 eV higher in r²SCAN than in the RPA with G₀W₀'s edge, and 0.42 higher in HSE06 (20 and 14% of G₀W₀'s gap). DD-PBE0's and HISS's differed from the RPA's by 2 and 4% of it (root mean squares).", "lab_check": "No energy or level of this defect in an amorphous film was compared with a measurement, so those and their trends with composition are unchecked. In crystals, the enthalpies of making Zn₃N₂, GaN and InN from their metals' oxides and N₂, with O₂ given off, were compared with measured ones, at 298 K and with r²SCAN's harmonic modes. HSE06's were 8% too low (0.39 eV for each N; a root mean square), which misses our bar of 0.2 eV, DD-PBE0's 8%, r²SCAN's 6% and HISS's 3%. HSE06's changes between metals were off by 22% of the measured changes, within our bar of 50%. In crystalline ZnO, the (0/−1) level's depth under the conduction edge was compared with a measured optical threshold. HSE06's was 45% too shallow (0.95 eV), which misses our bar of 0.3 eV, r²SCAN's 72%, DD-PBE0's 30% and HISS's 27%, though a threshold can overstate a level's depth. There HSE06 puts most of the neutral form's hole on N, as is observed. The level's change between oxides is unchecked. HSE06's gap of amorphous InGaZnO₄ is 21% under measured ones, and DD-PBE0's and HISS's are 8 to 9% over.", "cell": {"atoms": "In24 Zn48 O84", "side_Å": 12.46, "film's_density_g/cm³": 6.17}, "site": "cell 1, site 154 (In2Zn2), an O that was chosen at random, apart from its cell's others", "that_O_in_the_perfect_film": {"its_metals_(and_how_many_O_each_has)": "Zn at 2.02 Å (4 O), Zn at 2.04 Å (4 O), In at 2.09 Å (5 O), In at 2.16 Å (6 O)", "Bader_charge_e": -1.29, "electron's_potential_energy_over_the_mean_at_O_eV": -0.03, "atoms_within_3.5_Å_of_it_xyz": "O 0.00 0.00 0.00; Zn 1.59 -1.10 -0.57; Zn -0.84 -1.72 0.69; In -1.02 1.06 -1.48; In 1.25 1.25 1.24; O 1.02 -2.28 0.89; O -2.69 1.00 -0.16; O 2.94 -0.08 0.38; O 0.65 0.24 3.03; O 1.65 2.57 -0.65; O 0.53 0.92 -2.95; O -0.14 2.85 1.43; O -1.80 -0.54 -2.73; O 1.72 -1.56 -2.42; O -2.58 -2.20 0.10; O -1.18 -1.84 2.71"}, "cell's_gap_eV": {"r²SCAN": 0.96, "HSE06": 2.05, "DD-PBE0": 2.73, "HISS": 2.94, "HSE06, relaxed": 2.13}, "calculated_static_permittivity_in_the_correction": 14.1, "charges": [{"charge": "+1", "starting_structures": "33, of which 1 shared their charge with a band, or had no bond to hold it", "it_is": "N bonded to an O", "bonds": ["O–N at 1.539 Å"], "its_anions": [{"atom": "O", "its_metals_(and_how_many_O_each_has)": "Zn at 2.04 Å (5 O), In at 2.37 Å (6 O), In at 2.56 Å (6 O), In at 2.59 Å (4 O)", "Bader_charge_e": -0.89}, {"atom": "N", "its_metals_(and_how_many_O_each_has)": "Zn at 1.99 Å (3 O), In at 2.06 Å (4 O), In at 2.12 Å (4 O)", "Bader_charge_e": -0.88}], "from_the_chosen_site_Å": 2.06, "film's_change": {"furthest_move": "Zn by 0.77 Å", "move_over_0.5_Å": "1 Zn", "bonds_broken": "1 In–O and 1 Zn–O", "bonds_made": "1 In–O and 1 Zn–O"}, "atoms_within_3.5_Å_xyz": "O 0.40 0.63 -0.20; N -0.40 -0.63 0.20; In -0.09 -0.23 2.20; In -2.15 -0.48 -0.99; Zn 0.86 0.56 -2.19; Zn 0.57 -2.36 -0.01; O -0.64 -0.67 -2.54; In 2.59 0.66 0.72; O 2.18 -1.62 0.84; O -1.42 1.40 2.03; In -1.07 2.66 0.30; O -2.41 1.61 -1.05; O 1.74 0.65 2.64; O 2.69 1.49 -1.28", "its_own_atoms'_wavenumbers_cm⁻¹": [737, 717, 557, 404, 316, 251], "highest_filled_Kohn–Sham_level,_where_it's_over_the_valence_edge_and_lies_at_the_defect,_from_the_conduction_edge_eV": {"r²SCAN": -0.78, "HSE06": -1.78, "DD-PBE0": -2.46, "HISS": -2.67, "HSE06, relaxed": -1.67}, "formation_energy_eV": {"r²SCAN": 5.14, "HSE06": 5.2, "DD-PBE0": 5.52, "HISS": 5.82, "HSE06, relaxed": 5.22}, "of_which_the_images'_correction_in_r²SCAN_eV": 0.08, "to_add_for_a_free_energy_eV": {"against": "1 bar of N₂ and 0.2 bar of O₂"}}, {"charge": "0", "starting_structures": "8, of which 1 shared their charge with a band, or had no bond to hold it", "its_anions": [{"atom": "N", "its_metals_(and_how_many_O_each_has)": "Zn at 1.93 Å (3 O), In at 2.08 Å (4 O), In at 2.10 Å (5 O)", "Bader_charge_e": -1.13, "spin": 0.78}], "atoms_with_at_least_0.1_of_the_hole's_spin": [{"atom": "N", "its_metals_(and_how_many_O_each_has)": "Zn at 1.93 Å (3 O), In at 2.08 Å (4 O), In at 2.10 Å (5 O)", "Bader_charge_e": -1.13, "spin": 0.78, "is_the_defect's_own_atom": true}], "from_the_chosen_site_Å": 0.24, "film's_change": {"furthest_move": "Zn by 0.81 Å", "move_over_0.5_Å": "1 Zn", "bonds_broken": "1 Zn–O", "bonds_made": "1 Zn–O"}, "atoms_within_3.5_Å_xyz": "N 0.00 0.00 0.00; Zn 1.41 -1.26 -0.42; In -1.21 0.93 -1.42; In 1.07 1.16 1.39; O 0.93 -2.50 1.03; O 2.86 -0.23 0.46; O -2.86 0.77 -0.07; O 1.51 2.51 -0.56; O 0.38 0.78 -2.87; Zn -0.98 -2.71 0.87; O -0.37 2.76 1.54; O 0.48 0.09 3.18; O 1.61 -1.72 -2.29; O -1.96 -0.71 -2.65; Zn -0.04 -1.09 -3.28; Zn -2.36 2.28 1.15", "formation_energy_eV": {"r²SCAN": 4.83, "HSE06": 4.86, "DD-PBE0": 4.87, "HISS": 4.92, "HSE06, relaxed": 4.86}}, {"charge": "−1", "starting_structures": "22", "it_is": "a nitride ion", "its_anions": [{"atom": "N", "its_metals_(and_how_many_O_each_has)": "Zn at 1.93 Å (3 O), Zn at 1.96 Å (3 O), In at 2.06 Å (4 O), In at 2.10 Å (5 O)", "Bader_charge_e": -1.52}], "from_the_chosen_site_Å": 0.04, "film's_change": {"furthest_move": "Zn by 0.14 Å"}, "atoms_within_3.5_Å_xyz": "N 0.00 0.00 0.00; Zn -0.80 -1.62 0.69; Zn 1.55 -1.03 -0.60; In -0.99 1.03 -1.48; In 1.19 1.23 1.22; O 1.11 -2.31 0.90; O -2.76 0.99 -0.22; O 3.05 -0.07 0.29; O 0.65 0.21 3.07; O 1.67 2.62 -0.73; O 0.53 0.90 -3.03; O -0.15 2.88 1.42; O -1.81 -0.57 -2.77; O 1.75 -1.59 -2.45; O -2.54 -2.26 0.09", "its_own_atoms'_wavenumbers_cm⁻¹": [698, 602, 463], "highest_filled_Kohn–Sham_level,_where_it's_over_the_valence_edge_and_lies_at_the_defect,_from_the_conduction_edge_eV": {"r²SCAN": -0.29, "HSE06": -1.21, "DD-PBE0": -1.88, "HISS": -1.97, "HSE06, relaxed": -1.27}, "formation_energy_eV": {"r²SCAN": 4.57, "HSE06": 4.35, "DD-PBE0": 4.06, "HISS": 4.16, "HSE06, relaxed": 4.32}, "of_which_the_images'_correction_in_r²SCAN_eV": 0.12, "to_add_for_a_free_energy_eV": {"against": "1 bar of N₂ and 0.2 bar of O₂", "100 °C": -0.04}}], "between_the_charges'_forms_in_r²SCAN_Å": {"+1 and 0": 1.8, "+1 and −1": 2.1, "0 and −1": 0.2}, "levels_from_the_conduction_edge_eV": {"(+1/−1)": {"r²SCAN": -0.28, "HSE06": -0.43, "DD-PBE0": -0.73, "HISS": -0.83, "HSE06, relaxed": -0.45}, "(+1/0)": {"r²SCAN": -0.31, "HSE06": -0.34, "DD-PBE0": -0.65, "HISS": -0.9, "HSE06, relaxed": -0.36}, "(0/−1)": {"r²SCAN": -0.26, "HSE06": -0.51, "DD-PBE0": -0.8, "HISS": -0.76, "HSE06, relaxed": -0.54}}, "those_levels_over_the_valence_edge_eV": {"(+1/−1)": {"r²SCAN": 0.68, "HSE06": 1.63, "DD-PBE0": 2.0, "HISS": 2.11, "HSE06, relaxed": 1.68}, "(+1/0)": {"r²SCAN": 0.65, "HSE06": 1.71, "DD-PBE0": 2.08, "HISS": 2.04, "HSE06, relaxed": 1.77}, "(0/−1)": {"r²SCAN": 0.71, "HSE06": 1.54, "DD-PBE0": 1.93, "HISS": 2.17, "HSE06, relaxed": 1.59}}, "correlation_energy_U,_the_second_electron's_level_less_the_first's_eV": {"r²SCAN": 0.06, "HSE06": -0.17, "DD-PBE0": -0.15, "HISS": 0.13, "HSE06, relaxed": -0.18}, "stablest_of_these_charges_at_the_conduction_edge,_before_any_hop": {"r²SCAN": "−1", "HSE06": "−1", "DD-PBE0": "−1", "HISS": "−1", "HSE06, relaxed": "−1"}, "those_methods_agree_on_it": true, "formation_energy_of_this_site's_bare_vacancy,_before_any_settling_elsewhere,_by_charge_eV": {"+2": {"r²SCAN": 2.53, "HSE06": 2.57, "DD-PBE0": 3.18, "HISS": 3.58, "HSE06, relaxed": 2.66}, "0": {"r²SCAN": 3.34, "HSE06": 3.1, "DD-PBE0": 3.12, "HISS": 3.54, "HSE06, relaxed": 3.1}}, "energy_of_filling_it_from_½N₂,_with_electrons_at_the_conduction_edge_eV": {"from charge 0 to −1": {"r²SCAN": 1.23, "HSE06": 1.24, "DD-PBE0": 0.94, "HISS": 0.62, "HSE06, relaxed": 1.22}, "from charge +2 to −1": {"r²SCAN": 2.04, "HSE06": 1.78, "DD-PBE0": 0.88, "HISS": 0.58, "HSE06, relaxed": 1.66}}, "notes": ["At charge −1, in r²SCAN, the highest filled level lies over the conduction edge or within 0.3 eV of it, so in a larger cell the band may take its electrons."], "note_on_the_runs": "A run of rough relaxations has up to four, with the time of all and the steps of the longest.", "run_times": ["rough r²SCAN relaxations of a search, in our DFT code, 26 runs (156 atoms): 79 to 1,017 s each on 4 vCPUs (AMD EPYC, Intel Xeon).", "relaxations with a learned potential, and not DFT, 2 runs (156 atoms): 5 to 6 s each on one shared H100.", "r²SCAN relaxation and single point, in our DFT code, 5 runs (156 atoms): 220 to 440 s each on 8 vCPUs (AMD EPYC, Intel Xeon).", "single points in HSE06, DD-PBE0, HISS, with the search for lower states, in our DFT code, 3 runs (156 atoms): 40 to 87 s each on one H100.", "HSE06 relaxation and single point, in our DFT code, 3 runs (156 atoms): 21 to 49 s each on one H100.", "r²SCAN force constants by finite differences, in our DFT code, 3 runs (156 atoms): 137 to 661 s each on 8 vCPUs (AMD EPYC, Intel Xeon).", "the molecule N₂ in each method, with its modes, in our DFT code (2 atoms): 270 s on 8 vCPUs (AMD EPYC).", "the molecule O₂ in each method, in our DFT code (2 atoms): 65 s on one H200.", "rough r²SCAN relaxations of a search, in our DFT code (156 atoms): 11 s on one H200.", "r²SCAN relaxation and single point, in our DFT code (156 atoms): 20 s on one H200.", "single points in HSE06, DD-PBE0, HISS, with the search for lower states, in our DFT code (156 atoms): 81 s on one H200.", "HSE06 relaxation and single point, in our DFT code (156 atoms): 23 s on one H200.", "single points in r²SCAN, HSE06, DD-PBE0, HISS, with the search for lower states, in our DFT code (156 atoms): 101 s on one H200.", "single points in HSE06, with the search for lower states, in our DFT code (156 atoms): 31 s on one H200."]}